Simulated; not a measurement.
{"formula": "Ta2O5", "space_group": "C2", "property": "relaxed structure and formation energy", "method": {"name": "r²SCAN", "program": "dft", "known_error": "On oxides and halides in our tests, it missed measured formation enthalpies by 0.07 eV per atom and volumes by 1% on average. Its competing phases and elements may have used one too. Put on one zero, their energies agreed within 0.13 meV per atom in nine of ten, but about one magnetic run in fifty ended in another state."}, "notes": ["A learned potential took the relaxation's first steps, and DFT finished it. No distortion of lower symmetry was looked for, except any that an order of spins or orbitals brings, so the crystal may be unstable against one.", "The values with spin–orbit coupling rest on a further run, with no atom moved. All the others leave it out.", "The hull is built from a list of measured and predicted phases of these elements, in the same method. Most of those were relaxed by a learned potential and then loosely by DFT, which in a few left the potential's cell as it was.", "In our tests the cohesive energies of 22 transition metals missed by 0.4 eV per atom on average, and a compound carries its elements' errors in proportion.", "A label such as O1 counts that element's sites, in the structure's order.", "The formation energy is relative to bcc Ta and O₂ molecules.", "The gap in r²SCAN is typically 20 to 30% too narrow, by our tests."], "structure": {"cell": {"a": 6.028, "b": 5.129, "c": 5.768, "beta": 118.21}, "sites": [["Ta", "4c", 0.1906, 0, 0.7938], ["O", "2a", 0, 0.7608, 0], ["O", "4c", 0.0751, 0.3295, 0.8522], ["O", "4c", 0.1751, 0.9763, 0.4597]], "relaxed_in": "r²SCAN", "before_relaxation": {"source": "a calculated one from the Materials Project", "space_group": "C2", "cell": {"a": 6.139, "b": 5.209, "c": 5.827, "beta": 118.77}, "sites": [["Ta", "4c", 0.1913, 0, 0.7946], ["O", "2a", 0, 0.758, 0], ["O", "4c", 0.0768, 0.3269, 0.8545], ["O", "4c", 0.1732, 0.9737, 0.4608]]}}, "values": {"formation_energy_eV_per_atom": -2.677, "energy_above_hull_meV_per_atom": 413, "cohesive_energy_eV_per_atom": 6.98, "band_gap_eV": 2.87, "gap_is_direct": false, "least_direct_gap_eV": 3.4, "density_g_per_cm3": 9.34, "volume_Å3_per_atom": 11.22, "magnetic_order": "none", "formation_energy_with_spin_orbit_eV_per_atom": -2.671, "band_gap_with_spin_orbit_eV": 2.87, "least_direct_gap_with_spin_orbit_eV": 3.35, "dimensions_of_bonding": 3, "is_polar": true, "nearest_neighbours_Å": {"Ta–O": 1.89}, "neighbours": {"Ta": "7 O at 1.89 to 2.35 Å [1 more O at 3.14 Å]", "O1": "4 Ta (2 at 2.14 and 2 at 2.35 Å)", "O2": "3 Ta (1 at 1.92, 1 at 2.05 and 1 at 2.35 Å, the nearest two 114° apart)", "O3": "2 Ta at 1.89 and 1.99 Å (104° apart)"}, "shortest_distances_of_other_pairs_Å": {"Ta–Ta": 3.07}, "lowest_mixture_of_other_formulas": [{"formula": "Ta12O29", "space_group": "C2/m", "share_of_atoms": 0.651, "formation_energy_eV_per_atom": -3.042, "structure_is_by_analogy": true}, {"formula": "Ta3O8", "space_group": "Pmma", "share_of_atoms": 0.349, "formation_energy_eV_per_atom": -2.861, "structure_is_from": "the Materials Project"}], "energy_above_that_mixture_meV_per_atom": 301}, "measured": ["Measured on Ta2O5 (phase not stated): band gap 4.0 eV.", "Measured on Ta2O5 (Amm2): band gap 4.0 eV (powder, diffuse reflectance).", "Measured on Ta2O5 (phase not stated): band gap 4.0 eV (approximate).", "Measured on Ta2O5 (rhombic): cohesive energy 7.1745 eV per atom (0 K).", "Measured on Ta2O5 (phase not stated): density 8.2 g/cm³ (given as specific gravity).", "Measured on Ta2O5 (phase not stated): density 8.2 g/cm³ (printed as specific gravity).", "Measured on Ta2O5 (phase not stated): formation enthalpy -489 kcal/mol (298 K).", "Measured on Ta2O5 (phase not stated): formation enthalpy -2100 kJ/mol, or -3.1 eV/atom (298 K).", "Measured on Ta2O5 (β, orthorhombic): formation enthalpy -2047.3 kJ/mol.", "Measured on Ta2O5 (Pmmm): volume 12.73 Å³/atom (diffraction)."], "notes_on_the_results": {"notes": ["Through its 7 O, Ta shares a face with 1 Ta, edges with 3 Ta, and corners with 5 Ta.", "The crystal lies 413 meV per atom above another structure of this formula, one built by analogy with a form of Nb₂O₅, in space group C2/c. That structure has a formation energy of −3.090 eV per atom and 12.0 Å³ per atom, and is listed with 14 atoms in its primitive cell. On its own mesh of k-points, that structure's gap is 3.7 eV in r²SCAN.", "No moments survive from a start with parallel spins.", "The band gap is indirect, from Γ to the zone-boundary point k = (0.5, 0.5, 0). The least direct gap lies at a point near k = (0, 0.56, 0). Here k is in the reciprocal axes of the conventional cell."]}, "run_times": {"relaxation_and_ground_state": ["r²SCAN single point, 3 runs (7 atoms): from 4 s (80 k-points) to 22 s (128 k-points, spin-polarised) on 4 vCPUs (Intel Xeon), summing to 37 s.", "r²SCAN relaxation (7 atoms, 128 k-points, 7 steps): 9 s on 4 vCPUs (Intel Xeon 6975P-C).", "r²SCAN single point with band energies, 3 runs (7 atoms, 128 k-points): from 6 s (bands at 57 k-points) to 13 s (bands at 217 k-points) on 4 vCPUs (Intel Xeon 6975P-C), summing to 25 s.", "r²SCAN+SOC single point with band energies (7 atoms, 80 k-points, bands at 12 k-points): 14 s on 4 vCPUs (Intel Xeon 6975P-C).", "Together these used 5.7 vCPU-minutes."]}}